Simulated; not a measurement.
{"formula": "Y3AlO6", "space_group": "Cmc2_1", "property": "Bader charges", "method": {"name": "r²SCAN, with Bader's analysis of the density", "program": "our DFT code", "known_error": "In our tests on over 100 crystals, our DFT code's and VASP's mean charges of an element differed by 0.01 e in the median, and by about 0.3 e at most, in perchlorates, where our DFT code's match a calculation with all the electrons."}, "notes": ["Sites are numbered by element in the order of the structure's list, and are given only where an element's atoms differ by 0.05 e or more.", "A Bader charge is not an oxidation state: in a salt it's usually smaller, and in an alloy it also counts how the atoms share the space.", "Our own script averages the atoms' charges, and gives any maximum of the density on a bond between two like atoms of a non-metal or metalloid to those atoms.", "The remaining notes are on the crystal's structure and ground state.", "The gap in r²SCAN is typically 20 to 30% too narrow, by our tests."], "caution": "The crystal's structure or ground state is in some doubt; see the notes after the results.", "values": {"mean_charges_e": {"Y": 2.23, "Al": 2.54, "O": -1.54}, "charges_of_unlike_sites_e": {"O1": -1.6, "O2": -1.59, "O3": -1.58, "O4": -1.44}, "mean_basin_volumes_Å3": {"Y": 12.4, "Al": 3.6, "O": 14.9}}, "structure": {"cell": {"a": 8.818, "b": 11.051, "c": 5.354}, "sites": [["Y", "4a", 0, 0.1032, 0], ["Y", "8b", 0.1927, 0.394, 0.0447], ["Al", "4a", 0, 0.3056, 0.5815], ["O", "4a", 0, 0.2864, 0.254], ["O", "4a", 0, 0.4548, 0.7069], ["O", "8b", 0.1531, 0.238, 0.7454], ["O", "8b", 0.1605, 0.0158, 0.2738]], "relaxed_in": "r²SCAN", "starting_structure": "a calculated one from the Materials Project"}, "ground_state": {"method": "r²SCAN", "program": "our DFT code", "energy_above_hull_meV_per_atom": 15, "magnetic_order": "none"}, "notes_on_the_results": {"notes": ["The remaining notes are on the crystal's structure and ground state.", "Learned potentials relaxed some other structures of this formula and put them higher, and DFT didn't calculate them, so one may still be lower."]}, "run_times": {"this_property": ["Our DFT code, r²SCAN single point with Bader charges (20 atoms, 180 k-points): 38 s on 4 vCPUs (AMD EPYC)."]}}